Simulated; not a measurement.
{"material": "amorphous B₅₂P₂₂Al₁₈Li₈ oxide", "family": "silicate glasses and oxynitrides", "design": {"base": "B", "second": "P", "second_percent": 22, "third": "Al", "third_percent": 18, "fourth": "Li", "fourth_percent": 8, "nitrogen": 0}, "nominal_atomic_percent": {"Al": 6.82, "B": 19.7, "Li": 3.03, "O": 62.12, "P": 8.33}, "method": "One cell of this glass, which learned potentials quenched from the melt and DFT then relaxed. One cell's values scatter about the glass's. Springs kept the hot anions from pairing. So fast a quench leaves more disorder than a real glass has, and the composition may really crystallise or unmix. VASP then calculated the cells in r²SCAN+rVV10 at one k-point, without spin. A cell counts as relaxed if no force is over 0.15 eV/Å. A learned potential proposes how the ions follow a strain or a field, and directions in which it slides are pinned. That can leave one cell's modulus a fifth too high. The moduli are Voigt's averages, an upper bound. Neighbours are counted within 1.32 times the cation's usual distance to its three nearest anions, and their means are over the cations. The mean bond length averages each kind of bond's median. The formation energy is from the elements' crystals and molecules, whose runs had their own cutoff and k-meshes, with no correction. The electrons' responses are plain r²SCAN's. The spectrum is of independent electrons on a finer mesh, with the empty bands raised by HSE06's shift. Tauc's line is fitted where α is 30,000 to 200,000 per cm, and no gap is given where it ends well below the cells' lowest transitions. The index is at 633 nm, from ε∞ in a finite field, with that spectrum's dispersion.", "check_against_measurements": {"summary": "Against measurements on dense films and bulk glasses of oxides and oxynitrides, this method's mean error, and its root-mean-square error in a change, were: density 1% low and 5% (45 cases); Young's modulus 18% low and 21% (29 cases); index 1% high and 3% (34 cases); dielectric constant κ 3% low and 37% (76 cases); Tauc gap 13% low and 23% (31 cases, and 1 with no value). Over amorphous materials of all sorts, they were 1% high and 2% for 50 bond lengths, and 1% high and 13% for 53 coordination numbers. No formation energy or thermal conductivity was compared.", "properties": {"density": {"bar": "met", "least_change_taken_as_resolved": "12%"}, "Young's modulus": {"bar": "missed, with an error in a change of 21% (23% among films), against a bar of 11% and 64% for predicting no change", "least_change_taken_as_resolved": "26%"}, "refractive index": {"bar": "missed, with an error in a change of 4.1% among films, against a bar of 3.5% and 19% for predicting no change", "least_change_taken_as_resolved": "7%"}, "dielectric constant κ": {"bar": "missed, with an error in a change of 37% (45% among films), against a bar of 15% and 90% for predicting no change", "least_change_taken_as_resolved": "57%"}, "Tauc gap": {"bar": "missed, with an error in a change of 23%, against a bar of 9% and 39% for predicting no change", "least_change_taken_as_resolved": "26%"}, "mean bond length": {"bar": "missed, with an error in a change of 2.7% among films, against a bar of 2% and 22% for predicting no change", "least_change_taken_as_resolved": "4%"}, "mean coordination number": {"bar": "missed, with an error in a change of 13% (15% among films), against a bar of 10% and 69% for predicting no change", "least_change_taken_as_resolved": "17%"}}}, "atoms_in_the_cell": {"Al": 7, "B": 19, "Li": 3, "O": 63, "P": 9}, "density_g_per_cm3": 2.258, "youngs_modulus_gpa": 53.153, "mean_coordination": 3.658, "mean_bond_length_angstrom": 1.565, "formation_energy_ev_per_atom": -2.602, "static_dielectric_constant": 4.52, "refractive_index": 1.507, "tauc_gap_ev": 7.456, "bulk_modulus_gpa": 32.947, "shear_modulus_gpa": 21.587, "electronic_dielectric_constant": 2.245, "hse06_gap_between_levels_at_gamma_ev": 6.588, "failures": [], "structure_from_the_learned_potential": {"cubic_cell_side_angstrom": 10.713, "positions_angstrom": {"Al": [[2.888, 5.357, 9.599], [10.26, 5.779, 10.224], [0.794, 0.896, 9.038], [6.777, 4.192, 8.527], [3.232, 10.618, 2.861], [8.892, 5.713, 4.471], [10.0, 0.525, 5.044]], "B": [[5.993, 0.901, 6.021], [9.946, 3.729, 1.08], [9.825, 1.759, 2.451], [2.856, 7.933, 0.058], [0.989, 5.357, 1.632], [3.934, 1.245, 4.953], [9.211, 9.834, 8.737], [3.432, 3.555, 7.52], [6.483, 4.692, 3.092], [7.474, 9.073, 8.877], [3.565, 1.124, 8.387], [5.377, 10.143, 8.587], [7.417, 10.196, 4.894], [1.973, 0.52, 6.441], [2.054, 6.576, 5.872], [2.967, 6.658, 2.299], [0.72, 3.87, 8.654], [10.712, 3.304, 4.211], [2.069, 4.027, 5.439]], "Li": [[9.809, 7.699, 1.459], [6.465, 8.395, 6.298], [8.558, 10.027, 0.82]], "O": [[3.398, 0.956, 9.885], [4.577, 0.229, 7.882], [2.139, 5.384, 5.261], [8.227, 0.492, 4.62], [0.622, 2.586, 8.815], [8.175, 10.141, 9.659], [2.794, 7.063, 9.786], [9.254, 2.712, 1.702], [9.875, 4.3, 4.198], [5.78, 4.346, 4.314], [2.621, 7.705, 5.349], [9.801, 6.162, 6.082], [3.852, 6.746, 3.365], [5.23, 10.017, 9.981], [2.195, 0.68, 7.863], [3.114, 0.469, 5.717], [1.304, 6.769, 7.017], [8.633, 8.772, 8.053], [10.303, 1.945, 3.744], [7.653, 5.255, 3.085], [6.123, 3.791, 10.132], [8.742, 6.74, 0.065], [5.079, 1.762, 5.575], [0.916, 0.747, 0.09], [9.444, 1.766, 6.413], [0.012, 9.193, 0.76], [7.782, 8.85, 4.724], [7.435, 5.738, 5.612], [5.121, 7.665, 5.298], [6.9, 8.068, 9.806], [5.875, 4.319, 6.952], [9.465, 7.213, 3.72], [10.154, 6.471, 8.601], [0.419, 6.357, 0.924], [7.63, 3.254, 5.534], [0.306, 4.455, 7.43], [6.964, 1.329, 6.956], [1.194, 4.769, 9.628], [0.773, 0.388, 5.938], [0.435, 4.1, 1.707], [6.174, 10.365, 5.459], [1.582, 10.514, 2.305], [9.489, 4.264, 10.666], [5.735, 4.266, 1.937], [6.374, 9.45, 8.019], [3.008, 7.676, 1.393], [2.869, 9.304, 10.413], [4.053, 4.913, 0.216], [7.353, 5.801, 8.869], [6.282, 6.116, 0.399], [2.888, 3.338, 6.272], [3.446, 4.788, 8.083], [8.126, 3.199, 8.015], [3.883, 2.482, 8.211], [2.168, 5.566, 2.301], [1.265, 3.242, 4.677], [4.186, 10.687, 1.373], [3.755, 9.209, 3.762], [10.137, 9.575, 4.235], [9.937, 0.505, 1.894], [3.749, 1.352, 3.64], [8.488, 8.961, 2.325], [10.358, 10.446, 8.546]], "P": [[7.4, 6.685, 10.106], [0.505, 10.515, 1.221], [9.015, 8.683, 3.702], [10.671, 5.992, 7.266], [8.118, 2.338, 6.752], [5.529, 4.714, 0.48], [6.607, 4.486, 5.628], [3.896, 10.442, 10.641], [3.929, 7.876, 4.463]]}}, "structure_relaxed_by_dft": {"cubic_cell_side_angstrom": 10.776, "positions_angstrom": {"Al": [[2.913, 5.38, 9.686], [10.325, 5.822, 10.29], [0.832, 0.918, 9.118], [6.762, 4.221, 8.568], [3.266, 10.634, 2.832], [8.94, 5.734, 4.536], [10.04, 0.553, 5.099]], "B": [[5.993, 0.905, 6.014], [10.026, 3.758, 1.093], [9.923, 1.767, 2.476], [2.868, 7.972, 0.035], [0.98, 5.415, 1.661], [3.911, 1.236, 4.951], [9.283, 9.919, 8.824], [3.466, 3.546, 7.588], [6.537, 4.746, 3.117], [7.55, 9.132, 8.912], [3.602, 1.099, 8.411], [5.423, 10.177, 8.602], [7.453, 10.269, 4.9], [1.947, 0.544, 6.494], [2.047, 6.603, 5.867], [2.981, 6.72, 2.295], [0.764, 3.896, 8.743], [10.759, 3.325, 4.269], [2.077, 4.04, 5.503]], "Li": [[9.877, 7.77, 1.436], [6.449, 8.5, 6.275], [8.663, 10.069, 0.847]], "O": [[3.451, 0.925, 9.922], [4.604, 0.188, 7.896], [2.174, 5.392, 5.304], [8.269, 0.505, 4.64], [0.687, 2.608, 8.895], [8.216, 10.194, 9.735], [2.799, 7.086, 9.839], [9.368, 2.709, 1.702], [9.915, 4.315, 4.243], [5.812, 4.404, 4.334], [2.604, 7.729, 5.316], [9.827, 6.107, 6.173], [3.881, 6.811, 3.355], [5.249, 10.017, 9.994], [2.216, 0.681, 7.918], [3.064, 0.506, 5.73], [1.278, 6.806, 7.002], [8.735, 8.846, 8.116], [10.36, 1.959, 3.786], [7.719, 5.289, 3.128], [6.132, 3.853, 10.196], [8.799, 6.787, 0.026], [5.061, 1.75, 5.578], [0.967, 0.752, 0.108], [9.439, 1.807, 6.442], [10.77, 9.28, 0.722], [7.821, 8.919, 4.746], [7.463, 5.771, 5.647], [5.103, 7.703, 5.324], [6.954, 8.09, 9.8], [5.881, 4.373, 6.975], [9.524, 7.264, 3.86], [10.254, 6.493, 8.658], [0.401, 6.409, 0.94], [7.624, 3.285, 5.572], [0.357, 4.48, 7.511], [6.964, 1.337, 6.948], [1.219, 4.804, 9.72], [0.722, 0.431, 6.038], [0.433, 4.155, 1.746], [6.197, 10.434, 5.448], [1.617, 10.496, 2.281], [9.567, 4.299, 10.741], [5.797, 4.352, 1.941], [6.455, 9.52, 8.04], [3.023, 7.728, 1.376], [2.887, 9.343, 10.438], [4.1, 5.016, 0.243], [7.407, 5.803, 8.92], [6.35, 6.172, 0.378], [2.89, 3.355, 6.348], [3.484, 4.761, 8.196], [8.086, 3.195, 8.053], [3.951, 2.451, 8.23], [2.159, 5.645, 2.329], [1.245, 3.262, 4.756], [4.209, 10.687, 1.338], [3.764, 9.254, 3.779], [10.184, 9.643, 4.336], [10.065, 0.507, 1.93], [3.752, 1.305, 3.628], [8.626, 8.989, 2.38], [10.412, 10.573, 8.658]], "P": [[7.458, 6.72, 10.129], [0.533, 10.572, 1.215], [9.094, 8.728, 3.779], [10.744, 6.0, 7.32], [8.107, 2.358, 6.779], [5.571, 4.788, 0.487], [6.624, 4.532, 5.656], [3.929, 10.463, 10.665], [3.93, 7.918, 4.468]]}}, "run_times": ["melt and quench on the learned potential PET-MAD-S 1.6 (with VASP's single points, to correct its pressure), 6 runs (100 to 101 atoms): 9,404 to 10,081 s each on 4 vCPUs (AMD EPYC).", "r²SCAN+rVV10 relaxation in VASP, 6 runs (100 to 101 atoms): 235 to 655 s each on 16 vCPUs (AMD EPYC, Intel Xeon).", "r²SCAN response to a field in VASP, 4 runs (100 to 101 atoms): 767 to 1,923 s each on 16 vCPUs (AMD EPYC, Intel Xeon).", "r²SCAN+rVV10 force constants in VASP, 4 runs (100 to 101 atoms): 428 to 899 s each on 16 vCPUs (AMD EPYC, Intel Xeon).", "r²SCAN+rVV10 elastic constants in VASP, 6 runs (100 to 101 atoms): 605 to 1,315 s each on 16 vCPUs (AMD EPYC, Intel Xeon).", "HSE06 levels in VASP, 4 runs (100 to 101 atoms): 86 to 142 s each on 16 vCPUs (AMD EPYC).", "r²SCAN optical spectrum in VASP, 4 runs (100 to 101 atoms): 389 to 736 s each on 16 vCPUs (AMD EPYC, Intel Xeon).", "r²SCAN response to a field in VASP (again, by damped steps, as the Born charges had missed their sum rule) (100 atoms): 1,921 s on 16 vCPUs (AMD EPYC)."]}